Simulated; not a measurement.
{"material": "amorphous Ba₀.₆Ti₀.₄O₁.₄ on GaN", "family": "amorphous insulators on GaN and silicon carbide", "design": {"channel": "GaN", "host": "Ba", "guest": "Ti", "share": 0.4, "nitrogen": 0}, "what": "one periodic stack of amorphous Ba₀.₆Ti₀.₄O₁.₄ and GaN(0001), with two interfaces", "formula": "Ba25Ga120Ti17H18N120O68", "method": "Quenched from the melt with the learned potential PET-MAD, and partly relaxed in r²SCAN with the channel's inner planes held. The barriers use this stack's line-up, HSE06 edges for the channel, and dielectric-dependent PBE0 edges for the vibrating glass. The channel is two mirrored halves, whose backs are capped with hydrogen and face each other across a gap.", "check_against_measurements": {"summary": "Barriers for holes were compared with 18 photoemission values from three groups, mostly of simple oxides on GaN. A change of insulator within one group's values was 0.63 eV off, against 1.03 eV for predicting no change, but among the metal oxides alone it was hardly better than predicting no change. Barriers for electrons failed the same check (1.6 eV off, no better than no change), and oxynitrides, the interface's own dipole and the other properties are unchecked.", "properties": {"barrier for holes": {"bar": "missed, with an error in a change of 0.63 eV, where 0.5 was allowed and predicting no change gives 1.03", "least_change_taken_as_resolved": "0.65 eV"}}, "failed": {"barrier for electrons": "an error in a change of 1.63 eV, against a bar of 0.50 and 1.60 for predicting no change"}}, "known_limit": "Against 12 measured cases on GaN and SiC, ten of this method's conduction edges were within about 0.8 eV, as often high as low. MgO's was about 3 eV too low, and that of an oxide of Al and Ti 1.5 eV too high. So a change in the barrier for electrons between insulators was no better than predicting none.", "caveats": ["By our own rule, a cell is partly crystallised if its cations' strongest Bragg peak is over half a perfect crystal's. Glassy ones have 0.15 to 0.4 of it, and some lie between.", "The hybrid's gaps of these glasses can miss those of real films by about 2 eV either way. Silica's is 9.9 eV against a measured 8.9 (Afanas'ev and Stesmans, 2000), and MgO's barriers on GaN are 2.3 eV for holes and 0.1 for electrons, against a measured 1.2 and 2.8 (Supardan and colleagues, 2019)."], "quench_ps": 13.8, "partly_crystallised": false, "strongest_bragg_peak_of_the_cations": 0.235, "barriers_ev": {"electrons": 1.813, "holes": 0.657}, "r2scan_gap_at_one_k_point_ev": 2.141, "largest_force_left_ev_angstrom": 0.224, "structure_from_learned_potential": {"lattice_angstrom": [[9.567, 5.524, 0.0], [-9.567, 5.524, 0.0], [0.0, 0.0, 49.949]], "sites_fractional": [["Ga", 0.001, 0.5113, 0.5661], ["Ga", 0.1713, 0.8495, 0.56], ["Ga", 0.0101, 0.9923, 0.5601], ["Ga", 0.1703, 0.3392, 0.5635], ["Ga", 0.3436, 0.6744, 0.5624], ["Ga", 0.316, 0.1477, 0.5603], ["Ga", 0.5008, 0.4952, 0.5591], ["Ga", 0.6929, 0.8307, 0.5598], ["Ga", 0.5077, 0.0033, 0.5622], ["Ga", 0.6652, 0.3305, 0.5635], ["Ga", 0.8306, 0.6791, 0.5586], ["Ga", 0.8379, 0.1591, 0.563], ["N", 0.1736, 0.6763, 0.5515], ["N", 0.3447, 0.0004, 0.547], ["N", 0.1649, 0.1736, 0.5484], ["N", 0.3345, 0.5034, 0.549], ["N", 0.5176, 0.8384, 0.5511], ["N", 0.492, 0.3208, 0.5502], ["N", 0.6599, 0.6578, 0.5451], ["N", 0.8467, 0.001, 0.5473], ["N", 0.6745, 0.1691, 0.5498], ["N", 0.8299, 0.5042, 0.551], ["N", 0.0016, 0.8276, 0.5455], ["N", 0.0015, 0.3402, 0.552], ["Ga", 0.167, 0.6674, 0.5108], ["Ga", 0.3351, 0.0001, 0.5086], ["Ga", 0.1662, 0.1683, 0.5095], ["Ga", 0.3328, 0.5001, 0.5098], ["Ga", 0.5025, 0.8342, 0.5105], ["Ga", 0.4994, 0.3311, 0.5101], ["Ga", 0.6657, 0.6659, 0.5075], ["Ga", 0.835, 0.0008, 0.509], ["Ga", 0.6679, 0.1671, 0.5104], ["Ga", 0.8331, 0.5001, 0.5107], ["Ga", 0.0002, 0.8329, 0.5077], ["Ga", 0.0003, 0.3345, 0.5114], ["N", 0.0, 0.5, 0.4969], ["N", 0.1667, 0.8333, 0.4969], ["N", 0.0, 0.0, 0.4969], ["N", 0.1667, 0.3333, 0.4969], ["N", 0.3333, 0.6667, 0.4969], ["N", 0.3333, 0.1667, 0.4969], ["N", 0.5, 0.5, 0.4969], ["N", 0.6667, 0.8333, 0.4969], ["N", 0.5, 0.0, 0.4969], ["N", 0.6667, 0.3333, 0.4969], ["N", 0.8333, 0.6667, 0.4969], ["N", 0.8333, 0.1667, 0.4969], ["Ga", 0.0, 0.5, 0.4577], ["Ga", 0.1667, 0.8333, 0.4577], ["Ga", 0.0, 0.0, 0.4577], ["Ga", 0.1667, 0.3333, 0.4577], ["Ga", 0.3333, 0.6667, 0.4577], ["Ga", 0.3333, 0.1667, 0.4577], ["Ga", 0.5, 0.5, 0.4577], ["Ga", 0.6667, 0.8333, 0.4577], ["Ga", 0.5, 0.0, 0.4577], ["Ga", 0.6667, 0.3333, 0.4577], ["Ga", 0.8333, 0.6667, 0.4577], ["Ga", 0.8333, 0.1667, 0.4577], ["N", 0.1667, 0.6667, 0.4449], ["N", 0.3333, 1.0, 0.4449], ["N", 0.1667, 0.1667, 0.4449], ["N", 0.3333, 0.5, 0.4449], ["N", 0.5, 0.8333, 0.4449], ["N", 0.5, 0.3333, 0.4449], ["N", 0.6667, 0.6667, 0.4449], ["N", 0.8333, 1.0, 0.4449], ["N", 0.6667, 0.1667, 0.4449], ["N", 0.8333, 0.5, 0.4449], ["N", 0.0, 0.8333, 0.4449], ["N", 1.0, 0.3333, 0.4449], ["Ga", 0.1667, 0.6667, 0.4057], ["Ga", 0.3333, 1.0, 0.4057], ["Ga", 0.1667, 0.1667, 0.4057], ["Ga", 0.3333, 0.5, 0.4057], ["Ga", 0.5, 0.8333, 0.4057], ["Ga", 0.5, 0.3333, 0.4057], ["Ga", 0.6667, 0.6667, 0.4057], ["Ga", 0.8333, 1.0, 0.4057], ["Ga", 0.6667, 0.1667, 0.4057], ["Ga", 0.8333, 0.5, 0.4057], ["Ga", 0.0, 0.8333, 0.4057], ["Ga", 1.0, 0.3333, 0.4057], ["N", 0.0, 0.5, 0.3929], ["N", 0.1667, 0.8333, 0.3929], ["N", 0.0, 0.0, 0.3929], ["N", 0.1667, 0.3333, 0.3929], ["N", 0.3333, 0.6667, 0.3929], ["N", 0.3333, 0.1667, 0.3929], ["N", 0.5, 0.5, 0.3929], ["N", 0.6667, 0.8333, 0.3929], ["N", 0.5, 0.0, 0.3929], ["N", 0.6667, 0.3333, 0.3929], ["N", 0.8333, 0.6667, 0.3929], ["N", 0.8333, 0.1667, 0.3929], ["Ga", 0.0, 0.5, 0.3537], ["Ga", 0.1667, 0.8333, 0.3537], ["Ga", 0.0, 0.0, 0.3537], ["Ga", 0.1667, 0.3333, 0.3537], ["Ga", 0.3333, 0.6667, 0.3537], ["Ga", 0.3333, 0.1667, 0.3537], ["Ga", 0.5, 0.5, 0.3537], ["Ga", 0.6667, 0.8333, 0.3537], ["Ga", 0.5, 0.0, 0.3537], ["Ga", 0.6667, 0.3333, 0.3537], ["Ga", 0.8333, 0.6667, 0.3537], ["Ga", 0.8333, 0.1667, 0.3537], ["N", 0.1667, 0.6667, 0.3409], ["N", 0.3333, 1.0, 0.3409], ["N", 0.1667, 0.1667, 0.3409], ["N", 0.3333, 0.5, 0.3409], ["N", 0.5, 0.8333, 0.3409], ["N", 0.5, 0.3333, 0.3409], ["N", 0.6667, 0.6667, 0.3409], ["N", 0.8333, 1.0, 0.3409], ["N", 0.6667, 0.1667, 0.3409], ["N", 0.8333, 0.5, 0.3409], ["N", 0.0, 0.8333, 0.3409], ["N", 1.0, 0.3333, 0.3409], ["H", 0.3333, 1.0, 0.3205], ["H", 0.1667, 0.1667, 0.3205], ["H", 0.3333, 0.5, 0.3205], ["H", 0.5, 0.8333, 0.3205], ["H", 0.6667, 0.6667, 0.3205], ["H", 0.6667, 0.1667, 0.3205], ["H", 0.8333, 0.5, 0.3205], ["H", 0.0, 0.8333, 0.3205], ["H", 1.0, 0.3333, 0.3205], ["Ga", 0.9945, 0.5023, 0.9983], ["Ga", 0.163, 0.8318, 0.0004], ["Ga", 0.0003, 0.0049, 0.9986], ["Ga", 0.1691, 0.3379, 0.9994], ["Ga", 0.3334, 0.6688, 0.9993], ["Ga", 0.3327, 0.1675, 0.0018], ["Ga", 0.5005, 0.5024, 0.9997], ["Ga", 0.6672, 0.8344, 0.0009], ["Ga", 0.5003, 0.9982, 0.0004], ["Ga", 0.6649, 0.3371, 0.9992], ["Ga", 0.8347, 0.6685, 0.9991], ["Ga", 0.8335, 0.1694, 0.0067], ["N", 0.165, 0.665, 0.0121], ["N", 0.3326, 0.9986, 0.0136], ["N", 0.1653, 0.1696, 0.0127], ["N", 0.3331, 0.5021, 0.0127], ["N", 0.5, 0.8334, 0.0134], ["N", 0.4995, 0.3361, 0.013], ["N", 0.6684, 0.6679, 0.0129], ["N", 0.8329, 0.0017, 0.0132], ["N", 0.6658, 0.1697, 0.0125], ["N", 0.8305, 0.5007, 0.0134], ["N", 0.999, 0.8385, 0.0123], ["N", 0.0007, 0.3371, 0.0125], ["Ga", 0.1667, 0.6664, 0.0514], ["Ga", 0.3329, 0.9993, 0.0522], ["Ga", 0.1662, 0.1669, 0.0518], ["Ga", 0.3338, 0.5006, 0.0517], ["Ga", 0.4995, 0.8328, 0.0521], ["Ga", 0.5003, 0.3343, 0.0519], ["Ga", 0.6672, 0.6661, 0.0518], ["Ga", 0.8336, 0.9985, 0.0527], ["Ga", 0.6648, 0.1673, 0.0525], ["Ga", 0.8332, 0.5004, 0.0517], ["Ga", 0.9997, 0.8338, 0.0515], ["Ga", 0.0023, 0.3362, 0.0523], ["N", 0.0, 0.5, 0.0648], ["N", 0.1667, 0.8333, 0.0648], ["N", 0.0, 0.0, 0.0648], ["N", 0.1667, 0.3333, 0.0648], ["N", 0.3333, 0.6667, 0.0648], ["N", 0.3333, 0.1667, 0.0648], ["N", 0.5, 0.5, 0.0648], ["N", 0.6667, 0.8333, 0.0648], ["N", 0.5, 0.0, 0.0648], ["N", 0.6667, 0.3333, 0.0648], ["N", 0.8333, 0.6667, 0.0648], ["N", 0.8333, 0.1667, 0.0648], ["Ga", 0.0, 0.5, 0.104], ["Ga", 0.1667, 0.8333, 0.104], ["Ga", 0.0, 0.0, 0.104], ["Ga", 0.1667, 0.3333, 0.104], ["Ga", 0.3333, 0.6667, 0.104], ["Ga", 0.3333, 0.1667, 0.104], ["Ga", 0.5, 0.5, 0.104], ["Ga", 0.6667, 0.8333, 0.104], ["Ga", 0.5, 0.0, 0.104], ["Ga", 0.6667, 0.3333, 0.104], ["Ga", 0.8333, 0.6667, 0.104], ["Ga", 0.8333, 0.1667, 0.104], ["N", 0.1667, 0.6667, 0.1168], ["N", 0.3333, 1.0, 0.1168], ["N", 0.1667, 0.1667, 0.1168], ["N", 0.3333, 0.5, 0.1168], ["N", 0.5, 0.8333, 0.1168], ["N", 0.5, 0.3333, 0.1168], ["N", 0.6667, 0.6667, 0.1168], ["N", 0.8333, 1.0, 0.1168], ["N", 0.6667, 0.1667, 0.1168], ["N", 0.8333, 0.5, 0.1168], ["N", 0.0, 0.8333, 0.1168], ["N", 1.0, 0.3333, 0.1168], ["Ga", 0.1667, 0.6667, 0.156], ["Ga", 0.3333, 1.0, 0.156], ["Ga", 0.1667, 0.1667, 0.156], ["Ga", 0.3333, 0.5, 0.156], ["Ga", 0.5, 0.8333, 0.156], ["Ga", 0.5, 0.3333, 0.156], ["Ga", 0.6667, 0.6667, 0.156], ["Ga", 0.8333, 1.0, 0.156], ["Ga", 0.6667, 0.1667, 0.156], ["Ga", 0.8333, 0.5, 0.156], ["Ga", 0.0, 0.8333, 0.156], ["Ga", 1.0, 0.3333, 0.156], ["N", 0.0, 0.5, 0.1688], ["N", 0.1667, 0.8333, 0.1688], ["N", 0.0, 0.0, 0.1688], ["N", 0.1667, 0.3333, 0.1688], ["N", 0.3333, 0.6667, 0.1688], ["N", 0.3333, 0.1667, 0.1688], ["N", 0.5, 0.5, 0.1688], ["N", 0.6667, 0.8333, 0.1688], ["N", 0.5, 0.0, 0.1688], ["N", 0.6667, 0.3333, 0.1688], ["N", 0.8333, 0.6667, 0.1688], ["N", 0.8333, 0.1667, 0.1688], ["Ga", 0.0, 0.5, 0.208], ["Ga", 0.1667, 0.8333, 0.208], ["Ga", 0.0, 0.0, 0.208], ["Ga", 0.1667, 0.3333, 0.208], ["Ga", 0.3333, 0.6667, 0.208], ["Ga", 0.3333, 0.1667, 0.208], ["Ga", 0.5, 0.5, 0.208], ["Ga", 0.6667, 0.8333, 0.208], ["Ga", 0.5, 0.0, 0.208], ["Ga", 0.6667, 0.3333, 0.208], ["Ga", 0.8333, 0.6667, 0.208], ["Ga", 0.8333, 0.1667, 0.208], ["N", 0.1667, 0.6667, 0.2208], ["N", 0.3333, 1.0, 0.2208], ["N", 0.1667, 0.1667, 0.2208], ["N", 0.3333, 0.5, 0.2208], ["N", 0.5, 0.8333, 0.2208], ["N", 0.5, 0.3333, 0.2208], ["N", 0.6667, 0.6667, 0.2208], ["N", 0.8333, 1.0, 0.2208], ["N", 0.6667, 0.1667, 0.2208], ["N", 0.8333, 0.5, 0.2208], ["N", 0.0, 0.8333, 0.2208], ["N", 1.0, 0.3333, 0.2208], ["H", 0.3333, 1.0, 0.2412], ["H", 0.1667, 0.1667, 0.2412], ["H", 0.3333, 0.5, 0.2412], ["H", 0.5, 0.8333, 0.2412], ["H", 0.6667, 0.6667, 0.2412], ["H", 0.6667, 0.1667, 0.2412], ["H", 0.8333, 0.5, 0.2412], ["H", 0.0, 0.8333, 0.2412], ["H", 1.0, 0.3333, 0.2412], ["O", 0.5892, 0.0952, 0.7509], ["Ti", 0.0683, 0.4103, 0.6932], ["Ti", 0.5166, 0.6837, 0.949], ["Ti", 0.1126, 0.833, 0.8536], ["Ba", 0.2251, 0.7288, 0.639], ["Ba", 0.7927, 0.8492, 0.8309], ["O", 0.8707, 0.3047, 0.8654], ["Ba", 0.8353, 0.3427, 0.7428], ["O", 0.4943, 0.0003, 0.964], ["O", 0.7458, 0.6085, 0.7085], ["O", 0.2216, 0.8079, 0.8283], ["Ba", 0.9405, 0.3038, 0.6292], ["Ti", 0.8033, 0.4975, 0.9443], ["O", 0.6608, 0.3534, 0.9624], ["O", 0.9091, 0.5126, 0.7892], ["O", 0.6558, 0.1389, 0.6435], ["O", 0.6248, 0.2488, 0.8902], ["O", 0.8735, 0.4335, 0.9137], ["O", 0.8168, 0.7982, 0.5873], ["O", 0.1588, 0.3441, 0.9626], ["Ba", 0.095, 0.5252, 0.8412], ["O", 0.5343, 0.5617, 0.8483], ["O", 0.8975, 0.2436, 0.6966], ["O", 0.1111, 0.4921, 0.661], ["O", 0.6533, 0.3214, 0.6009], ["O", 0.211, 0.3584, 0.6008], ["O", 0.479, 0.0049, 0.599], ["O", 0.9672, 0.4951, 0.9626], ["O", 0.9422, 0.7325, 0.8379], ["O", 0.218, 0.4117, 0.7083], ["Ba", 0.6055, 0.7288, 0.6841], ["O", 0.9977, 0.0137, 0.712], ["O", 0.4277, 0.8121, 0.6768], ["Ba", 0.1393, 0.536, 0.9263], ["O", 0.8542, 0.666, 0.9629], ["O", 0.8287, 0.0991, 0.5972], ["Ba", 0.4462, 0.9949, 0.8797], ["O", 0.5317, 0.6213, 0.74], ["O", 0.753, 0.6736, 0.7927], ["O", 0.5349, 0.7121, 0.9122], ["O", 0.9549, 0.2339, 0.9179], ["O", 0.4917, 0.0246, 0.8243], ["O", 0.0529, 0.181, 0.664], ["Ba", 0.0069, 0.7699, 0.6991], ["O", 0.7132, 0.5403, 0.9187], ["Ti", 0.903, 0.062, 0.6882], ["Ti", 0.4031, 0.9951, 0.7566], ["O", 0.1776, 0.0213, 0.8552], ["O", 0.336, 0.1537, 0.9655], ["Ti", 0.6003, 0.5055, 0.7301], ["O", 0.1664, 0.9941, 0.584], ["Ti", 0.743, 0.5051, 0.7922], ["O", 0.8395, 0.9011, 0.8862], ["O", 0.4985, 0.5217, 0.9627], ["O", 0.6867, 0.0448, 0.9019], ["O", 0.9936, 0.0098, 0.7923], ["Ba", 0.367, 0.1833, 0.8183], ["O", 0.3156, 0.929, 0.7252], ["O", 0.4326, 0.5479, 0.6448], ["Ba", 0.7618, 0.9405, 0.7549], ["O", 0.1045, 0.7377, 0.8833], ["Ti", 0.0572, 0.1915, 0.9413], ["Ba", 0.6339, 0.9074, 0.6232], ["O", 0.5692, 0.8329, 0.8643], ["Ba", 0.5567, 0.0605, 0.6925], ["Ba", 0.7497, 0.5122, 0.8709], ["Ti", 0.6744, 0.8802, 0.8955], ["Ba", 0.3193, 0.6831, 0.723], ["Ba", 0.0578, 0.178, 0.874], ["O", 0.1676, 0.1743, 0.9181], ["O", 0.2693, 0.517, 0.8752], ["Ba", 0.0666, 0.8074, 0.7881], ["O", 0.8206, 0.9264, 0.6604], ["O", 0.6502, 0.4334, 0.7598], ["Ba", 0.0408, 0.9935, 0.6301], ["O", 0.4679, 0.3565, 0.7126], ["O", 0.2374, 0.3094, 0.7866], ["Ti", 0.4353, 0.6351, 0.8601], ["O", 0.0501, 0.5389, 0.7144], ["O", 0.3704, 0.6743, 0.5996], ["O", 0.0134, 0.7686, 0.6501], ["O", 0.9843, 0.0306, 0.9624], ["Ba", 0.228, 0.2072, 0.738], ["O", 0.1734, 0.8433, 0.9635], ["O", 0.9212, 0.2058, 0.7721], ["Ti", 0.4296, 0.8514, 0.8108], ["Ba", 0.7511, 0.2054, 0.8166], ["Ti", 0.379, 0.5188, 0.6111], ["Ba", 0.4702, 0.5665, 0.7922], ["Ti", 0.3374, 0.9974, 0.9527], ["O", 0.529, 0.5227, 0.5957], ["Ba", 0.4534, 0.3224, 0.9266], ["O", 0.992, 0.5393, 0.6018], ["O", 0.3497, 0.8274, 0.7765], ["O", 0.5942, 0.8658, 0.8006], ["Ti", 0.5401, 0.1614, 0.6215], ["Ti", 0.7931, 0.258, 0.8981], ["O", 0.3565, 0.6732, 0.9621], ["Ba", 0.8023, 0.5864, 0.6221], ["O", 0.0091, 0.2395, 0.8261], ["O", 0.4049, 0.1595, 0.6411], ["O", 0.32, 0.0118, 0.9184], ["O", 0.7244, 0.9694, 0.7068], ["Ba", 0.0057, 0.856, 0.9258], ["O", 0.6422, 0.3787, 0.818], ["O", 0.6623, 0.8267, 0.9642], ["Ba", 0.3204, 0.3128, 0.6687], ["O", 0.3648, 0.6657, 0.8277], ["O", 0.3113, 0.0722, 0.7729], ["Ti", 0.0485, 0.196, 0.794]]}, "structure_after_r2scan": {"lattice_angstrom": [[9.567, 5.524, 0.0], [-9.567, 5.524, 0.0], [0.0, 0.0, 49.949]], "sites_fractional": [["Ga", 0.9982, 0.5068, 0.5661], ["Ga", 0.1694, 0.8477, 0.5605], ["Ga", 0.0107, 0.9916, 0.5602], ["Ga", 0.1663, 0.335, 0.5628], ["Ga", 0.3406, 0.6711, 0.5628], ["Ga", 0.3147, 0.1466, 0.5608], ["Ga", 0.4993, 0.4941, 0.5598], ["Ga", 0.6924, 0.8302, 0.5609], ["Ga", 0.5037, 0.0007, 0.5625], ["Ga", 0.6626, 0.327, 0.5638], ["Ga", 0.829, 0.6772, 0.5592], ["Ga", 0.8323, 0.153, 0.5628], ["N", 0.1712, 0.6738, 0.5516], ["N", 0.3413, 0.9986, 0.547], ["N", 0.1646, 0.1715, 0.548], ["N", 0.3326, 0.5009, 0.549], ["N", 0.5151, 0.836, 0.5515], ["N", 0.491, 0.3201, 0.5504], ["N", 0.6584, 0.6568, 0.5456], ["N", 0.8462, 0.9977, 0.5472], ["N", 0.6707, 0.1659, 0.5497], ["N", 0.8276, 0.5019, 0.5512], ["N", 0.9998, 0.8256, 0.5456], ["N", 0.997, 0.3352, 0.5517], ["Ga", 0.1668, 0.6674, 0.5111], ["Ga", 0.3347, 0.9999, 0.5088], ["Ga", 0.1663, 0.1681, 0.5093], ["Ga", 0.3329, 0.5, 0.51], ["Ga", 0.5025, 0.8339, 0.5109], ["Ga", 0.499, 0.3309, 0.5105], ["Ga", 0.6655, 0.6658, 0.508], ["Ga", 0.835, 0.0002, 0.5091], ["Ga", 0.6672, 0.1667, 0.5105], ["Ga", 0.8326, 0.5001, 0.511], ["Ga", 1.0, 0.8326, 0.5079], ["Ga", 0.9994, 0.3337, 0.5114], ["N", 0.0, 0.5, 0.4969], ["N", 0.1667, 0.8333, 0.4969], ["N", 0.0, 0.0, 0.4969], ["N", 0.1667, 0.3333, 0.4969], ["N", 0.3333, 0.6667, 0.4969], ["N", 0.3333, 0.1667, 0.4969], ["N", 0.5, 0.5, 0.4969], ["N", 0.6667, 0.8333, 0.4969], ["N", 0.5, 0.0, 0.4969], ["N", 0.6667, 0.3333, 0.4969], ["N", 0.8333, 0.6667, 0.4969], ["N", 0.8333, 0.1667, 0.4969], ["Ga", 0.0, 0.5, 0.4577], ["Ga", 0.1667, 0.8333, 0.4577], ["Ga", 0.0, 0.0, 0.4577], ["Ga", 0.1667, 0.3333, 0.4577], ["Ga", 0.3333, 0.6667, 0.4577], ["Ga", 0.3333, 0.1667, 0.4577], ["Ga", 0.5, 0.5, 0.4577], ["Ga", 0.6667, 0.8333, 0.4577], ["Ga", 0.5, 0.0, 0.4577], ["Ga", 0.6667, 0.3333, 0.4577], ["Ga", 0.8333, 0.6667, 0.4577], ["Ga", 0.8333, 0.1667, 0.4577], ["N", 0.1667, 0.6667, 0.4449], ["N", 0.3333, 1.0, 0.4449], ["N", 0.1667, 0.1667, 0.4449], ["N", 0.3333, 0.5, 0.4449], ["N", 0.5, 0.8333, 0.4449], ["N", 0.5, 0.3333, 0.4449], ["N", 0.6667, 0.6667, 0.4449], ["N", 0.8333, 1.0, 0.4449], ["N", 0.6667, 0.1667, 0.4449], ["N", 0.8333, 0.5, 0.4449], ["N", 0.0, 0.8333, 0.4449], ["N", 1.0, 0.3333, 0.4449], ["Ga", 0.1667, 0.6667, 0.4057], ["Ga", 0.3333, 1.0, 0.4057], ["Ga", 0.1667, 0.1667, 0.4057], ["Ga", 0.3333, 0.5, 0.4057], ["Ga", 0.5, 0.8333, 0.4057], ["Ga", 0.5, 0.3333, 0.4057], ["Ga", 0.6667, 0.6667, 0.4057], ["Ga", 0.8333, 1.0, 0.4057], ["Ga", 0.6667, 0.1667, 0.4057], ["Ga", 0.8333, 0.5, 0.4057], ["Ga", 0.0, 0.8333, 0.4057], ["Ga", 1.0, 0.3333, 0.4057], ["N", 0.0, 0.5, 0.3929], ["N", 0.1667, 0.8333, 0.3929], ["N", 0.0, 0.0, 0.3929], ["N", 0.1667, 0.3333, 0.3929], ["N", 0.3333, 0.6667, 0.3929], ["N", 0.3333, 0.1667, 0.3929], ["N", 0.5, 0.5, 0.3929], ["N", 0.6667, 0.8333, 0.3929], ["N", 0.5, 0.0, 0.3929], ["N", 0.6667, 0.3333, 0.3929], ["N", 0.8333, 0.6667, 0.3929], ["N", 0.8333, 0.1667, 0.3929], ["Ga", 0.0, 0.5, 0.3537], ["Ga", 0.1667, 0.8333, 0.3537], ["Ga", 0.0, 0.0, 0.3537], ["Ga", 0.1667, 0.3333, 0.3537], ["Ga", 0.3333, 0.6667, 0.3537], ["Ga", 0.3333, 0.1667, 0.3537], ["Ga", 0.5, 0.5, 0.3537], ["Ga", 0.6667, 0.8333, 0.3537], ["Ga", 0.5, 0.0, 0.3537], ["Ga", 0.6667, 0.3333, 0.3537], ["Ga", 0.8333, 0.6667, 0.3537], ["Ga", 0.8333, 0.1667, 0.3537], ["N", 0.1667, 0.6667, 0.3409], ["N", 0.3333, 1.0, 0.3409], ["N", 0.1667, 0.1667, 0.3409], ["N", 0.3333, 0.5, 0.3409], ["N", 0.5, 0.8333, 0.3409], ["N", 0.5, 0.3333, 0.3409], ["N", 0.6667, 0.6667, 0.3409], ["N", 0.8333, 1.0, 0.3409], ["N", 0.6667, 0.1667, 0.3409], ["N", 0.8333, 0.5, 0.3409], ["N", 0.0, 0.8333, 0.3409], ["N", 1.0, 0.3333, 0.3409], ["H", 0.3333, 1.0, 0.3205], ["H", 0.1667, 0.1667, 0.3205], ["H", 0.3333, 0.5, 0.3205], ["H", 0.5, 0.8333, 0.3205], ["H", 0.6667, 0.6667, 0.3205], ["H", 0.6667, 0.1667, 0.3205], ["H", 0.8333, 0.5, 0.3205], ["H", 0.0, 0.8333, 0.3205], ["H", 1.0, 0.3333, 0.3205], ["Ga", 0.9933, 0.5019, 0.9985], ["Ga", 0.1644, 0.8328, 0.9998], ["Ga", 0.0001, 0.0065, 0.9987], ["Ga", 0.1701, 0.3391, 0.9995], ["Ga", 0.3345, 0.6698, 0.9995], ["Ga", 0.3333, 0.1682, 0.0019], ["Ga", 0.5007, 0.5034, 0.9994], ["Ga", 0.6669, 0.8346, 0.0002], ["Ga", 0.502, 0.9999, 0.0008], ["Ga", 0.6657, 0.3391, 0.9988], ["Ga", 0.8359, 0.6699, 0.9986], ["Ga", 0.8336, 0.17, 0.0063], ["N", 0.1652, 0.6658, 0.012], ["N", 0.3334, 0.9992, 0.0136], ["N", 0.1658, 0.1705, 0.0128], ["N", 0.3343, 0.5034, 0.0129], ["N", 0.5012, 0.8342, 0.0134], ["N", 0.4999, 0.3374, 0.0129], ["N", 0.6691, 0.6691, 0.0125], ["N", 0.8319, 0.0015, 0.0131], ["N", 0.667, 0.172, 0.0126], ["N", 0.8304, 0.5024, 0.0134], ["N", 0.0006, 0.8398, 0.0119], ["N", 0.0013, 0.3374, 0.0126], ["Ga", 0.1667, 0.6666, 0.0513], ["Ga", 0.3327, 0.9992, 0.0521], ["Ga", 0.1662, 0.1671, 0.0517], ["Ga", 0.334, 0.5007, 0.0517], ["Ga", 0.4998, 0.8329, 0.052], ["Ga", 0.5005, 0.3347, 0.0518], ["Ga", 0.6674, 0.6663, 0.0514], ["Ga", 0.8331, 0.9983, 0.0525], ["Ga", 0.665, 0.1678, 0.0524], ["Ga", 0.8329, 0.5007, 0.0517], ["Ga", 0.9999, 0.8339, 0.0513], ["Ga", 0.0023, 0.3362, 0.0522], ["N", 0.0, 0.5, 0.0648], ["N", 0.1667, 0.8333, 0.0648], ["N", 0.0, 0.0, 0.0648], ["N", 0.1667, 0.3333, 0.0648], ["N", 0.3333, 0.6667, 0.0648], ["N", 0.3333, 0.1667, 0.0648], ["N", 0.5, 0.5, 0.0648], ["N", 0.6667, 0.8333, 0.0648], ["N", 0.5, 0.0, 0.0648], ["N", 0.6667, 0.3333, 0.0648], ["N", 0.8333, 0.6667, 0.0648], ["N", 0.8333, 0.1667, 0.0648], ["Ga", 0.0, 0.5, 0.104], ["Ga", 0.1667, 0.8333, 0.104], ["Ga", 0.0, 0.0, 0.104], ["Ga", 0.1667, 0.3333, 0.104], ["Ga", 0.3333, 0.6667, 0.104], ["Ga", 0.3333, 0.1667, 0.104], ["Ga", 0.5, 0.5, 0.104], ["Ga", 0.6667, 0.8333, 0.104], ["Ga", 0.5, 0.0, 0.104], ["Ga", 0.6667, 0.3333, 0.104], ["Ga", 0.8333, 0.6667, 0.104], ["Ga", 0.8333, 0.1667, 0.104], ["N", 0.1667, 0.6667, 0.1168], ["N", 0.3333, 1.0, 0.1168], ["N", 0.1667, 0.1667, 0.1168], ["N", 0.3333, 0.5, 0.1168], ["N", 0.5, 0.8333, 0.1168], ["N", 0.5, 0.3333, 0.1168], ["N", 0.6667, 0.6667, 0.1168], ["N", 0.8333, 1.0, 0.1168], ["N", 0.6667, 0.1667, 0.1168], ["N", 0.8333, 0.5, 0.1168], ["N", 0.0, 0.8333, 0.1168], ["N", 1.0, 0.3333, 0.1168], ["Ga", 0.1667, 0.6667, 0.156], ["Ga", 0.3333, 1.0, 0.156], ["Ga", 0.1667, 0.1667, 0.156], ["Ga", 0.3333, 0.5, 0.156], ["Ga", 0.5, 0.8333, 0.156], ["Ga", 0.5, 0.3333, 0.156], ["Ga", 0.6667, 0.6667, 0.156], ["Ga", 0.8333, 1.0, 0.156], ["Ga", 0.6667, 0.1667, 0.156], ["Ga", 0.8333, 0.5, 0.156], ["Ga", 0.0, 0.8333, 0.156], ["Ga", 1.0, 0.3333, 0.156], ["N", 0.0, 0.5, 0.1688], ["N", 0.1667, 0.8333, 0.1688], ["N", 0.0, 0.0, 0.1688], ["N", 0.1667, 0.3333, 0.1688], ["N", 0.3333, 0.6667, 0.1688], ["N", 0.3333, 0.1667, 0.1688], ["N", 0.5, 0.5, 0.1688], ["N", 0.6667, 0.8333, 0.1688], ["N", 0.5, 0.0, 0.1688], ["N", 0.6667, 0.3333, 0.1688], ["N", 0.8333, 0.6667, 0.1688], ["N", 0.8333, 0.1667, 0.1688], ["Ga", 0.0, 0.5, 0.208], ["Ga", 0.1667, 0.8333, 0.208], ["Ga", 0.0, 0.0, 0.208], ["Ga", 0.1667, 0.3333, 0.208], ["Ga", 0.3333, 0.6667, 0.208], ["Ga", 0.3333, 0.1667, 0.208], ["Ga", 0.5, 0.5, 0.208], ["Ga", 0.6667, 0.8333, 0.208], ["Ga", 0.5, 0.0, 0.208], ["Ga", 0.6667, 0.3333, 0.208], ["Ga", 0.8333, 0.6667, 0.208], ["Ga", 0.8333, 0.1667, 0.208], ["N", 0.1667, 0.6667, 0.2208], ["N", 0.3333, 1.0, 0.2208], ["N", 0.1667, 0.1667, 0.2208], ["N", 0.3333, 0.5, 0.2208], ["N", 0.5, 0.8333, 0.2208], ["N", 0.5, 0.3333, 0.2208], ["N", 0.6667, 0.6667, 0.2208], ["N", 0.8333, 1.0, 0.2208], ["N", 0.6667, 0.1667, 0.2208], ["N", 0.8333, 0.5, 0.2208], ["N", 0.0, 0.8333, 0.2208], ["N", 1.0, 0.3333, 0.2208], ["H", 0.3333, 1.0, 0.2412], ["H", 0.1667, 0.1667, 0.2412], ["H", 0.3333, 0.5, 0.2412], ["H", 0.5, 0.8333, 0.2412], ["H", 0.6667, 0.6667, 0.2412], ["H", 0.6667, 0.1667, 0.2412], ["H", 0.8333, 0.5, 0.2412], ["H", 0.0, 0.8333, 0.2412], ["H", 1.0, 0.3333, 0.2412], ["O", 0.5456, 0.0581, 0.7469], ["Ti", 0.0271, 0.3825, 0.6961], ["Ti", 0.5132, 0.6819, 0.9481], ["Ti", 0.1158, 0.8574, 0.855], ["Ba", 0.2018, 0.6978, 0.6408], ["Ba", 0.7806, 0.8564, 0.8324], ["O", 0.8977, 0.3165, 0.8665], ["Ba", 0.7921, 0.3064, 0.7455], ["O", 0.5018, 0.0042, 0.9644], ["O", 0.7124, 0.5838, 0.7121], ["O", 0.2173, 0.8327, 0.8287], ["Ba", 0.9238, 0.284, 0.6291], ["Ti", 0.7993, 0.5023, 0.9438], ["O", 0.6585, 0.3562, 0.9622], ["O", 0.8739, 0.4842, 0.7943], ["O", 0.6417, 0.1242, 0.6439], ["O", 0.6404, 0.2622, 0.886], ["O", 0.8777, 0.4504, 0.9128], ["O", 0.8135, 0.7908, 0.5881], ["O", 0.1637, 0.348, 0.9627], ["Ba", 0.101, 0.5636, 0.8491], ["O", 0.5271, 0.5715, 0.8545], ["O", 0.8652, 0.2112, 0.6999], ["O", 0.0551, 0.4691, 0.6642], ["O", 0.6478, 0.3118, 0.6009], ["O", 0.1966, 0.347, 0.6], ["O", 0.4672, 0.9995, 0.5989], ["O", 0.9598, 0.4905, 0.9632], ["O", 0.9413, 0.752, 0.8412], ["O", 0.1832, 0.3855, 0.7085], ["Ba", 0.5805, 0.6993, 0.6839], ["O", 0.9715, 0.9872, 0.7109], ["O", 0.4022, 0.781, 0.6771], ["Ba", 0.1399, 0.5443, 0.9284], ["O", 0.8568, 0.6712, 0.9623], ["O", 0.8075, 0.0797, 0.5964], ["Ba", 0.4546, 0.0095, 0.878], ["O", 0.497, 0.5935, 0.7443], ["O", 0.7322, 0.6573, 0.7957], ["O", 0.5242, 0.7156, 0.9107], ["O", 0.9617, 0.2508, 0.919], ["O", 0.4977, 0.0226, 0.8229], ["O", 0.0187, 0.1559, 0.6632], ["Ba", 0.9808, 0.7372, 0.701], ["O", 0.6987, 0.5367, 0.9193], ["Ti", 0.8724, 0.0331, 0.6882], ["Ti", 0.3624, 0.9578, 0.755], ["O", 0.1884, 0.0453, 0.8577], ["O", 0.3366, 0.1531, 0.9657], ["Ti", 0.5643, 0.4794, 0.7333], ["O", 0.1622, 0.9928, 0.5845], ["Ti", 0.7111, 0.4854, 0.7946], ["O", 0.842, 0.9129, 0.8898], ["O", 0.4959, 0.5223, 0.9625], ["O", 0.6928, 0.0631, 0.904], ["O", 0.9688, 0.9815, 0.7858], ["Ba", 0.3504, 0.1586, 0.8154], ["O", 0.2665, 0.878, 0.7249], ["O", 0.3964, 0.5194, 0.6455], ["Ba", 0.73, 0.9075, 0.7552], ["O", 0.1247, 0.7619, 0.8838], ["Ti", 0.0553, 0.1961, 0.9418], ["Ba", 0.6118, 0.8922, 0.6238], ["O", 0.5813, 0.8532, 0.8663], ["Ba", 0.5261, 0.0291, 0.6924], ["Ba", 0.7342, 0.5217, 0.8705], ["Ti", 0.6795, 0.8971, 0.8979], ["Ba", 0.2912, 0.6479, 0.7245], ["Ba", 0.0757, 0.207, 0.8738], ["O", 0.161, 0.1695, 0.9189], ["O", 0.2649, 0.5229, 0.8805], ["Ba", 0.037, 0.783, 0.7892], ["O", 0.7906, 0.8969, 0.66], ["O", 0.6141, 0.4052, 0.7629], ["Ba", 0.0129, 0.9668, 0.6307], ["O", 0.4305, 0.3329, 0.7152], ["O", 0.202, 0.2818, 0.7923], ["Ti", 0.4376, 0.6499, 0.8679], ["O", 0.0111, 0.5039, 0.7192], ["O", 0.36, 0.6632, 0.6], ["O", 0.9956, 0.7481, 0.6512], ["O", 0.9807, 0.0348, 0.9628], ["Ba", 0.1871, 0.1824, 0.7404], ["O", 0.1799, 0.8444, 0.9628], ["O", 0.8888, 0.1852, 0.776], ["Ti", 0.4205, 0.8447, 0.8114], ["Ba", 0.7558, 0.218, 0.8215], ["Ti", 0.3636, 0.5033, 0.6111], ["Ba", 0.4472, 0.5523, 0.7983], ["Ti", 0.3457, 0.0013, 0.9528], ["O", 0.5196, 0.5139, 0.5966], ["Ba", 0.4467, 0.3193, 0.9264], ["O", 0.9867, 0.5283, 0.6019], ["O", 0.3231, 0.8048, 0.7782], ["O", 0.5688, 0.8331, 0.7997], ["Ti", 0.5301, 0.1534, 0.622], ["Ti", 0.8042, 0.2728, 0.8978], ["O", 0.3585, 0.6759, 0.9625], ["Ba", 0.7942, 0.5696, 0.6228], ["O", 0.9426, 0.1389, 0.829], ["O", 0.3994, 0.1563, 0.642], ["O", 0.3383, 0.0275, 0.9186], ["O", 0.6948, 0.9363, 0.7065], ["Ba", 0.018, 0.8736, 0.9252], ["O", 0.6071, 0.3734, 0.8216], ["O", 0.6588, 0.8247, 0.9633], ["Ba", 0.2867, 0.2863, 0.6707], ["O", 0.3609, 0.6823, 0.835], ["O", 0.2773, 0.0436, 0.7704], ["Ti", 0.0113, 0.1564, 0.7957]]}, "definitions": "The barrier for holes is the channel's valence edge less the insulator's, and that for electrons is the insulator's conduction edge less the channel's. By our own rule, the glass's valence edge passes over one filled level for every 20 anions, which in oxides usually puts it 0.2 to 0.7 eV under the highest, and with nitrogen can put it further. Its conduction edge passes over up to as many empty levels that are spread over fewer than ten atoms.", "run_times": ["r²SCAN and HSE06 on the channel's crystal (4 atoms): 11 s on 16 vCPUs (Intel Xeon).", "melt, quench and vibrations of the glass with PET-MAD, 6 runs (96 atoms): 1,860 to 1,978 s each on 4 vCPUs (AMD EPYC).", "r²SCAN relaxation of the glass in the DFT code, 6 runs (96 atoms): 281 to 970 s each on 16 vCPUs (AMD EPYC, Intel Xeon).", "levels of the glass in the DFT code, once with HSE06 and twice with dielectric-dependent PBE0, 6 runs (96 atoms): 340 to 769 s each on 16 vCPUs (AMD EPYC, Intel Xeon).", "melt and quench of the insulator on the channel with PET-MAD, 10 runs (278 atoms): 616 to 1,080 s each on 16 vCPUs (AMD EPYC, Intel Xeon).", "r²SCAN relaxation of the stack in the DFT code, 10 runs (368 atoms): 624 to 1,357 s each on 16 vCPUs (Intel Xeon)."]}